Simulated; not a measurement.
{"material": "amorphous SiO₂/largely crystalline HfO₂ with an oxide layer of P, at 10.9×10¹⁴ cations/cm²", "family": "thinner and thicker dipole layers between amorphous silica and largely crystalline hafnia", "design": {"dopant": "P", "codopant": null, "share": 50, "cations": 12}, "added_cations_1e14_per_cm2": {"P": 10.88}, "method": "Learned potentials made this structure. NEP89 quenched the two films, and PET-MAD relaxed them, and then, with every mass set to 25 u, melted the middle of the stack at 5000 K, held it at 3200 K for 4.5 ps, cooled it to 1400 K in 9 ps and then to 100 K, and relaxed it. r²SCAN at 500 eV (PAW, Γ point, dipole correction) then relaxed it for up to 12 steps, towards 0.12 eV/Å. Atoms tagged 0 stayed where the potentials put them, and those tagged 2 moved as one body. The undoped stacks' and crystalline oxides' values were calculated beforehand in the DFT code, with the same PAW files. A threshold shift is the vacuum step of a blank, which is the same stack with a layer of HfO₂, less this stack's. In trials with P alone, at eight cations a cell, no chain of bonds joined the silica to the hafnia in 3 of 16 cells. The shift of such a cell is that of two separate faces with the oxide between them, and not of a bonded gate stack. The blank's layer has as many cations as this one. What HSE06 adds to the blank is taken from a blank with eight. No cell was tested for whether bonds still join the silica to the hafnia.", "check_against_measurements": "At this dose the method failed its check. With La, Al and Y, mean shifts from the blank were 0.37 V off, where predicting no shift gives 0.29, though the three came out in the measured order. From the stack with no layer, which wasn't the check's zero, they were 0.20 V off. The measured values were interpolated or scaled from other doses, and the other elements and quantities are unchecked at this one. No measured shift was compared for P.", "limits": "There is no silicon channel, gate metal or fixed charge, and the layer was put at the interface by hand. The potentials have no explicit long-range electrostatics. PET-MAD's energies favour large dipoles more than r²SCAN's do, so it probably exaggerates differences between layers. The slab's free faces can set its gap. The melt's height is fixed by an assumed volume for each oxide, which the added thickness mostly repeats.", "note": "This is one small glass. Its step scatters from glass to glass by 0.6 to 1.2 V, depending on the layer, so only the mean of many is a prediction. A state's shares are as the DFT code divides it among the atoms, and another division would give other shares.", "zero_of_the_shifts": "The blank only adds HfO₂ to HfO₂, which should shift nothing, yet its vacuum step lies 0.41 ± 0.05 V from that of the stack with no layer, for an unknown cause. So the zero of these shifts is unsure by about that much, and those from the blank were mostly more negative than the measured ones.", "threshold_shift_of_all_cells_V": {"mean": -1.039, "standard_error": 0.156, "cells": 119, "mean_from_the_stack_with_no_layer": -0.634}, "r2SCAN": {"vacuum_step_hafnia_less_silica_eV": 0.377, "slab_gap_eV": 3.704, "highest_filled_state_shares": {"O": 0.95, "Si": 0.0, "Hf": 0.05, "P": 0.0}, "lowest_empty_state_shares": {"O": 0.61, "Si": 0.19, "Hf": 0.15, "P": 0.05}, "threshold_shift_V": -1.941, "largest_force_left_eV_per_angstrom": 0.218, "dopants": {"P": {"effective_coordination_number": 3.83, "oxygen_bond_angstrom": 1.532, "share_of_its_oxygens_on_Si": 0.24, "share_of_its_oxygens_on_Hf": 0.46}}, "Si_O_Si_bridges": 43, "oxygens_on_one_Si": 11, "O_O_bonds": 0}, "structure_from_the_learned_potentials": {"cell_angstrom": [10.5, 10.5, 32.0], "elements": "O O O O O O Si O O O O O Si Si O O Si O O Si O O Si Si O O O Si O Si Si O O O O O Si O O O Si O O Si Si Si O Si Si Si Si Si O O Si Si O O O O O Si O O Si O O O O O O O Hf O Hf Hf O Hf Hf Hf O Hf O O O O O O O Hf Hf O Hf Hf O O O O Hf O O O Hf O O O O Hf O O O O O Hf O O O Hf Hf Hf O Hf O O O Hf Hf O O O O O O O O O O Hf Hf O O O Hf O O P O O P P O O O O O O O O O P O O P P O O O P P O O O O P O O O P O O O O O P P O", "tags": "110111010000111101000011111101010110011010100010111110011111100110000001211121212222122121212111212211212112111221112111122221221122122221211122111111111111111111111111111111111111111111", "positions_angstrom": [[7.784, 4.699, 10.579], [3.894, 3.011, 11.918], [5.738, 10.232, 6.155], [2.799, 8.424, 15.894], [1.207, 7.754, 11.857], [4.278, 0.984, 10.523], [6.43, 6.566, 7.384], [8.222, 7.224, 10.172], [1.25, 0.537, 7.269], [0.655, 1.933, 5.148], [3.642, 8.702, 6.594], [6.142, 5.999, 8.905], [1.976, 7.014, 15.6], [4.607, 7.46, 10.431], [10.055, 1.312, 8.938], [5.665, 0.461, 12.427], [0.728, 7.141, 7.785], [2.193, 1.787, 9.347], [9.621, 7.134, 5.238], [8.644, 1.46, 8.123], [10.139, 5.967, 7.542], [3.02, 0.403, 5.476], [2.274, 6.679, 12.404], [9.192, 3.081, 13.202], [7.604, 9.269, 11.748], [8.861, 2.657, 11.692], [10.014, 9.113, 10.704], [8.772, 6.054, 13.555], [0.461, 9.756, 5.043], [6.018, 9.478, 11.96], [0.999, 1.764, 8.305], [10.225, 2.081, 13.991], [2.16, 6.698, 7.132], [1.021, 7.455, 9.332], [6.279, 2.646, 11.145], [4.944, 6.432, 6.669], [1.363, 0.512, 5.652], [7.841, 2.478, 9.111], [1.018, 0.065, 13.042], [7.773, 0.113, 7.897], [3.202, 0.494, 9.465], [8.379, 9.39, 5.726], [5.828, 6.571, 11.129], [7.14, 9.61, 6.783], [4.124, 10.233, 6.533], [3.674, 7.267, 7.304], [2.084, 5.09, 12.039], [10.28, 2.947, 6.133], [1.067, 8.613, 10.469], [8.784, 8.254, 11.305], [2.656, 3.703, 12.613], [7.699, 3.079, 10.593], [2.744, 3.889, 14.257], [0.056, 8.493, 7.189], [9.87, 8.713, 5.736], [5.021, 1.825, 11.717], [9.581, 4.668, 13.329], [3.53, 7.187, 11.569], [2.215, 6.755, 14.035], [9.134, 7.266, 12.599], [3.887, 2.898, 16.255], [9.252, 5.818, 6.186], [8.962, 2.128, 6.671], [5.192, 8.969, 10.663], [7.067, 6.087, 10.225], [9.746, 4.379, 5.542], [3.961, 7.389, 8.9], [6.796, 8.162, 7.447], [7.65, 5.815, 6.591], [4.055, 0.388, 8.027], [0.745, 3.134, 7.448], [2.215, 9.727, 10.004], [5.12, 6.714, 25.427], [8.784, 4.218, 22.909], [1.145, 4.475, 17.94], [8.352, 5.623, 21.552], [5.119, 2.83, 26.9], [6.9, 8.391, 22.784], [3.369, 4.126, 26.53], [1.561, 0.402, 21.724], [1.62, 2.831, 26.903], [6.871, 9.378, 26.528], [10.37, 0.348, 25.142], [6.869, 2.877, 24.946], [2.714, 6.512, 21.382], [5.122, 8.083, 26.898], [5.119, 0.023, 26.952], [1.547, 9.536, 23.204], [3.368, 2.876, 24.945], [10.404, 2.922, 22.793], [3.37, 9.377, 26.528], [8.618, 9.463, 22.747], [6.867, 4.127, 26.53], [8.621, 0.197, 20.993], [5.113, 9.388, 23.152], [8.638, 1.498, 19.312], [3.37, 0.349, 25.138], [6.931, 1.554, 21.296], [8.618, 6.713, 25.428], [10.373, 8.127, 24.942], [1.278, 5.558, 19.624], [6.667, 9.662, 21.16], [10.37, 9.374, 26.529], [5.31, 1.686, 23.251], [3.371, 5.599, 25.141], [8.614, 6.95, 23.185], [6.462, 4.51, 21.861], [1.619, 6.713, 25.426], [0.058, 9.606, 21.169], [5.618, 5.452, 17.738], [3.326, 9.754, 21.42], [8.62, 8.082, 26.899], [8.619, 0.024, 26.957], [7.05, 2.802, 22.832], [8.732, 3.884, 20.341], [0.04, 6.636, 21.428], [10.371, 2.874, 24.948], [5.707, 3.413, 17.455], [10.4, 8.284, 22.816], [5.137, 0.359, 21.756], [3.946, 4.11, 20.812], [5.121, 1.464, 25.427], [3.371, 8.126, 24.943], [1.619, 5.272, 26.953], [5.119, 5.273, 26.955], [4.967, 5.77, 21.491], [1.62, 1.463, 25.43], [8.621, 2.832, 26.903], [3.372, 1.655, 20.776], [1.509, 1.701, 23.259], [8.616, 5.272, 26.956], [6.868, 5.599, 25.14], [1.565, 7.09, 23.419], [6.873, 8.127, 24.942], [1.619, 8.081, 26.897], [6.872, 0.351, 25.14], [1.621, 0.022, 26.955], [3.191, 8.278, 22.892], [10.369, 4.127, 26.532], [1.137, 4.464, 21.913], [4.826, 6.812, 23.17], [6.753, 6.908, 21.391], [8.622, 1.464, 25.431], [10.367, 5.599, 25.142], [7.532, 8.84, 14.877], [1.088, 1.44, 13.493], [6.455, 2.135, 16.031], [2.456, 3.222, 18.974], [8.25, 7.8, 18.773], [5.866, 5.6, 14.174], [7.529, 3.435, 18.203], [1.49, 2.536, 12.452], [4.792, 6.766, 19.691], [10.035, 5.588, 17.133], [8.914, 7.806, 17.286], [4.434, 7.584, 17.413], [8.708, 1.689, 23.284], [5.867, 6.88, 15.12], [10.067, 3.297, 18.35], [9.698, 6.812, 16.371], [10.379, 1.607, 21.278], [2.166, 1.557, 14.718], [1.341, 5.78, 21.15], [6.152, 8.434, 14.699], [4.864, 2.636, 19.033], [7.179, 5.683, 13.354], [8.525, 9.132, 19.357], [2.607, 2.925, 15.461], [6.445, 2.819, 14.682], [6.182, 4.393, 15.216], [5.158, 9.206, 15.661], [5.555, 8.53, 13.28], [2.194, 5.861, 16.668], [3.603, 2.917, 19.929], [6.695, 7.725, 18.289], [4.656, 5.408, 13.414], [3.799, 10.08, 17.591], [8.757, 2.998, 19.089], [0.404, 7.578, 15.803], [8.822, 6.438, 15.155], [8.588, 6.54, 19.485], [1.407, 3.268, 16.295], [7.876, 2.886, 14.149], [5.414, 6.822, 18.344], [3.994, 8.946, 16.715], [5.416, 2.474, 13.703]]}, "structure_after_r2SCAN": {"cell_angstrom": [10.5, 10.5, 32.0], "elements": "O O O O O O Si O O O O O Si Si O O Si O O Si O O Si Si O O O Si O Si Si O O O O O Si O O O Si O O Si Si Si O Si Si Si Si Si O O Si Si O O O O O Si O O Si O O O O O O O Hf O Hf Hf O Hf Hf Hf O Hf O O O O O O O Hf Hf O Hf Hf O O O O Hf O O O Hf O O O O Hf O O O O O Hf O O O Hf Hf Hf O Hf O O O Hf Hf O O O O O O O O O O Hf Hf O O O Hf O O P O O P P O O O O O O O O O P O O P P O O O P P O O O O P O O O P O O O O O P P O", "tags": "110111010000111101000011111101010110011010100010111110011111100110000001211121212222122121212111212211212112111221112111122221221122122221211122111111111111111111111111111111111111111111", "positions_angstrom": [[7.813, 4.79, 10.526], [3.778, 3.155, 11.789], [5.738, 10.232, 6.155], [2.352, 8.661, 16.054], [1.187, 7.918, 11.849], [4.223, 1.059, 10.57], [6.43, 6.566, 7.384], [8.194, 7.312, 10.076], [1.25, 0.537, 7.269], [0.655, 1.933, 5.148], [3.642, 8.702, 6.594], [6.142, 5.999, 8.905], [1.731, 7.193, 15.57], [4.612, 7.588, 10.406], [10.052, 1.315, 8.934], [5.788, 0.619, 12.288], [0.728, 7.141, 7.785], [2.203, 1.83, 9.32], [9.621, 7.134, 5.238], [8.644, 1.46, 8.123], [10.139, 5.967, 7.542], [3.02, 0.403, 5.476], [2.292, 6.893, 12.412], [9.078, 3.15, 13.115], [7.66, 9.412, 11.62], [8.774, 2.706, 11.606], [10.013, 9.177, 10.576], [8.634, 6.122, 13.43], [0.461, 9.756, 5.043], [6.077, 9.636, 11.806], [0.999, 1.764, 8.305], [10.123, 2.143, 13.857], [2.16, 6.698, 7.132], [1.036, 7.474, 9.327], [6.174, 2.851, 11.014], [4.944, 6.432, 6.669], [1.363, 0.512, 5.652], [7.825, 2.515, 9.056], [1.032, 0.291, 12.752], [7.773, 0.113, 7.897], [3.213, 0.545, 9.467], [8.379, 9.39, 5.726], [5.818, 6.685, 11.088], [7.14, 9.61, 6.783], [4.124, 10.233, 6.533], [3.674, 7.267, 7.304], [2.066, 5.329, 11.992], [10.28, 2.947, 6.133], [1.069, 8.686, 10.416], [8.783, 8.34, 11.193], [2.607, 3.914, 12.528], [7.64, 3.173, 10.51], [2.658, 4.067, 14.178], [0.056, 8.493, 7.189], [9.87, 8.713, 5.736], [4.987, 1.996, 11.708], [9.462, 4.736, 13.27], [3.535, 7.447, 11.569], [2.236, 7.003, 14.042], [9.06, 7.334, 12.494], [3.696, 2.979, 16.155], [9.252, 5.818, 6.186], [8.962, 2.128, 6.671], [5.258, 9.089, 10.51], [7.06, 6.165, 10.203], [9.746, 4.379, 5.542], [3.961, 7.389, 8.9], [6.796, 8.162, 7.447], [7.65, 5.815, 6.591], [4.055, 0.388, 8.027], [0.745, 3.134, 7.448], [2.225, 9.771, 9.943], [4.705, 6.918, 25.272], [8.385, 4.412, 22.736], [0.849, 4.602, 17.833], [7.931, 5.827, 21.383], [4.704, 3.034, 26.745], [6.499, 8.602, 22.642], [2.954, 4.33, 26.375], [1.178, 0.642, 21.591], [1.205, 3.035, 26.747], [6.456, 9.581, 26.372], [9.955, 0.551, 24.986], [6.454, 3.08, 24.79], [2.354, 6.767, 21.198], [4.707, 8.286, 26.743], [4.704, 0.227, 26.797], [1.153, 9.748, 23.055], [2.953, 3.08, 24.79], [10.072, 3.205, 22.643], [2.955, 9.581, 26.372], [8.224, 9.66, 22.738], [6.452, 4.33, 26.375], [8.237, 0.564, 21.132], [4.703, 9.593, 22.982], [8.317, 1.641, 19.277], [2.955, 0.552, 24.983], [6.447, 1.882, 21.118], [8.203, 6.917, 25.273], [9.958, 8.331, 24.786], [0.926, 5.709, 19.486], [6.362, 9.96, 21.101], [9.955, 9.578, 26.374], [4.904, 1.899, 23.11], [2.956, 5.803, 24.986], [8.206, 7.139, 22.993], [6.07, 4.773, 21.714], [1.204, 6.916, 25.27], [-0.402, 9.923, 21.109], [5.361, 5.497, 17.528], [2.921, 9.979, 21.262], [8.205, 8.286, 26.744], [8.204, 0.227, 26.802], [6.619, 3.057, 22.676], [8.374, 4.072, 20.179], [-0.306, 6.914, 21.22], [9.956, 3.078, 24.793], [5.492, 3.475, 17.318], [10.0, 8.505, 22.68], [4.745, 0.588, 21.617], [3.6, 4.344, 20.65], [4.706, 1.667, 25.272], [2.956, 8.33, 24.788], [1.204, 5.476, 26.798], [4.704, 5.476, 26.799], [4.589, 6.04, 21.31], [1.205, 1.667, 25.274], [8.206, 3.036, 26.748], [3.06, 1.881, 20.627], [1.122, 1.924, 23.129], [8.201, 5.476, 26.801], [6.453, 5.803, 24.985], [1.161, 7.293, 23.25], [6.458, 8.331, 24.787], [1.204, 8.285, 26.742], [6.457, 0.555, 24.985], [1.206, 0.226, 26.8], [2.786, 8.507, 22.751], [9.954, 4.33, 26.377], [0.776, 4.744, 21.81], [4.446, 7.028, 23.006], [6.347, 7.167, 21.171], [8.207, 1.668, 25.276], [9.952, 5.803, 24.987], [7.159, 9.099, 15.05], [1.017, 1.627, 13.309], [6.228, 2.192, 15.841], [2.212, 3.397, 18.78], [7.94, 7.897, 18.62], [5.741, 5.686, 13.968], [7.31, 3.508, 17.998], [1.355, 2.826, 12.364], [4.444, 6.881, 19.399], [9.739, 5.635, 16.922], [8.695, 7.894, 17.152], [4.231, 7.605, 17.053], [8.298, 1.853, 22.992], [5.745, 6.962, 14.891], [9.816, 3.386, 18.272], [9.421, 6.898, 16.219], [10.105, 1.954, 21.118], [2.054, 1.724, 14.552], [0.975, 6.033, 21.0], [5.906, 8.562, 14.569], [4.613, 2.85, 18.927], [7.061, 5.714, 13.151], [8.163, 9.204, 19.225], [2.431, 3.077, 15.35], [6.295, 2.898, 14.525], [6.024, 4.47, 15.01], [4.602, 9.169, 15.209], [5.599, 8.64, 13.068], [1.912, 6.013, 16.608], [3.326, 3.131, 19.783], [6.418, 7.774, 18.029], [4.541, 5.489, 13.188], [3.899, 10.16, 17.462], [8.48, 3.119, 18.988], [0.117, 7.628, 15.576], [8.515, 6.57, 15.0], [8.226, 6.601, 19.304], [1.209, 3.414, 16.142], [7.731, 2.932, 14.01], [5.142, 6.886, 18.09], [3.757, 9.039, 16.56], [5.286, 2.57, 13.498]]}, "run_times": ["melt and quench of 2 cells with the learned potential PET-MAD, 64 runs (186 atoms): 3,452 to 8,199 s each on 4 vCPUs (AMD EPYC, Intel Xeon).", "r²SCAN relaxation, 126 runs (186 atoms): 158 to 898 s each on 16 vCPUs (AMD EPYC, Intel Xeon).", "HSE06 single point, 4 runs (186 atoms): 742 to 1,096 s each on 16 vCPUs (AMD EPYC)."]}